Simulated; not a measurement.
{"formula": "Ra2CeS4", "space_group": "Pbam", "property": "spin–orbit splittings at the band edges", "method": {"name": "r²SCAN with spin–orbit coupling", "program": "dft", "known_error": "In our tests on 11 semiconductors with no atom heavier than tellurium, r²SCAN's split-off energies were typically 5% under the measured ones (in Carrier and Wei, arXiv:cond-mat/0403409), while its gaps are usually too narrow, and its spin splittings have had only one test against measurement (Sakano et al., arXiv:1205.3005)."}, "notes": ["The bands, and so the gap, were made self-consistent with spin–orbit coupling, with no atom moved.", "The crystal has an inversion, which with time reversal keeps every level twofold, so no band's spins are split.", "Coordinates of k are in the reciprocal axes of the conventional cell.", "The remaining notes are on the crystal's structure and ground state.", "Nearly all the compounds of Ra from which the hull is built are copies of like elements' compounds, so a missing competing phase is likelier than usual.", "r²SCAN leaves the 4f electron of trivalent Ce at the Fermi level, which can make an insulator a metal. A partly filled 4f shell has several states in r²SCAN, and a calculation can end in one that is up to 0.1 eV per atom above the lowest.", "The gap in r²SCAN+rVV10 is typically 20 to 30% too narrow, by our tests.", "With spin–orbit coupling a gap in r²SCAN+rVV10 is usually too narrow, so it needn't be nearer the real one than the gap without."], "caution": "The crystal's structure or ground state is in some doubt; see the notes after the results.", "values": {"r²SCAN_gap_without_the_coupling_eV": 1.41, "r²SCAN_gap_with_the_coupling_eV": 1.28, "valence_top_at": "Γ", "conduction_bottom_at": "near k = (0.23, 0, 0.5)", "valence_spin_splitting_meV": 0, "valence_spin_splitting_coefficient_α_eV_Å": 0, "conduction_spin_splitting_meV": 0, "conduction_spin_splitting_coefficient_α_eV_Å": 0}, "structure": {"cell": {"a": 7.912, "b": 12.584, "c": 4.397}, "sites": [["Ra", "4g", 0.0768, 0.3206, 0], ["Ce", "2b", 0, 0, 0.5], ["S", "4g", 0.2092, 0.0519, 0], ["S", "4h", 0.1336, 0.8062, 0.5]], "relaxed_in": "r²SCAN+rVV10", "starting_structure": "a guess, made by putting other elements into another crystal's structure, with its cell estimated from like compounds, by learned potentials and a fit to DFT's volumes"}, "ground_state": {"method": "r²SCAN+rVV10", "program": "dft", "energy_above_hull_meV_per_atom": 15, "magnetic_order": "none"}, "notes_on_the_results": {"notes": ["Without the coupling, neither edge is a threefold level that lies clear of the other bands, so no split-off energy is given.", "The remaining notes are on the crystal's structure and ground state.", "Its Ce comes out tetravalent, with no moment, which is doubtful in a compound without N, O, F or Cl: in our tests Ce was trivalent in all 30 such compounds that had a gap and a measured structure, though most of their formulas ask for that. So the real crystal, if it exists, may have moments on Ce, and then a narrower gap or none, whatever the method's usual error."]}, "run_times": {"this_property": ["r²SCAN single point, 2 runs (14 atoms): 32 s (30 k-points) and 1.7 min (135 k-points) on 4 vCPUs (Intel Xeon).", "r²SCAN single point with band energies (14 atoms, 30 k-points, bands at 49 k-points): 25 s on 16 vCPUs (Intel Xeon).", "r²SCAN single point with band energies (14 atoms, 30 k-points, bands at 25 k-points): 75 s on 4 vCPUs (Intel Xeon).", "r²SCAN+SOC single point with band energies (14 atoms, 30 k-points, with a search for the band edges over many further k-points): 12 min on 16 vCPUs (Intel Xeon).", "Together these used 3.5 vCPU-hours."]}}